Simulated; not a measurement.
{"formula": "Pt5InP", "space_group": "P4/mmm", "property": "orbital make-up of the electronic states", "method": {"name": "r²SCAN, with Löwdin's projections of the states", "program": "our DFT code", "known_error": "In our tests on 61 crystals, our DFT code and VASP agreed within 0.05 eV on a centre and 1 point on a share nine times in ten, but another choice of orbitals often changes a share by 10 to 60% of itself, and typically moves a centre by 0.1 eV, or by 0.3 for an early metal's d and 0.7 for a metal's p."}, "notes": ["Our DFT code projects the states on free atoms' orbitals, made orthogonal by Löwdin's method, and our own script averages over energy, so counts and shares are approximate.", "A shell's centre is the mean energy of the middle 80% of its filled states, over all its element's atoms, and its marks are the means around their 10% and 90% points. Its count includes its share of the bonds, so a formally empty shell has one too.", "Energies are from the Fermi level, and states are counted down to −12 eV, or −17 for In 5s, In 5p and P 3p. A shell may have gaps between its marks, so its centre is a mean and needn't be a level. Weight in a distant band can pull a mark far out, and the centre too.", "Densities of states are of both spins, and are converged to about 5%, except beside narrow peaks and in dips. Those at the Fermi level are averaged over about 0.1 eV, so beside a steep edge they take in its tail.", "The rest of the states lies in shells that aren't named, such as most elements' outer s, or in no orbital, as between the atoms. Most metals' empty p shells aren't projected on, so their neighbours' counts and shares take in part of that weight.", "These states are calculated without spin–orbit coupling, which would split In 5p and Pt 5d."], "values": {"filled_shells": {"Pt 5d": {"electrons_per_atom": 9.0, "centre_eV": -3.65, "lower_mark_eV": -6.3, "upper_mark_eV": -1.4}, "In 5s": {"electrons_per_atom": 1.1, "centre_eV": -7.01, "lower_mark_eV": -9.4, "upper_mark_eV": -1.3}, "In 5p": {"electrons_per_atom": 2.1, "centre_eV": -4.92, "lower_mark_eV": -8.0, "upper_mark_eV": -1.8}, "P 3p": {"electrons_per_atom": 3.5, "centre_eV": -6.44, "lower_mark_eV": -8.4, "upper_mark_eV": -1.8}}, "states_at_the_fermi_level_per_eV_per_atom": 0.18, "mean_states_per_eV_per_atom_in_ranges_from_the_fermi_level": {"−1.5 to 0 eV": 0.52, "−0.3 to 0 eV": 0.17, "0 to 0.3 eV": 0.18, "0 to 1.5 eV": 0.36}, "shares_at_the_fermi_level_percent": {"Pt 5d": 66, "In 5p": 9, "P 3p": 7, "In 5s": 4, "the rest": 14}, "states_at_the_fermi_level_per_eV_per_atom_of_its_element": {"Pt 5d": 0.16, "In 5s": 0.049, "In 5p": 0.12, "P 3p": 0.085}}, "structure": {"cell": {"a": 3.963, "c": 7.025}, "sites": [["Pt", "1a", 0, 0, 0], ["Pt", "4i", 0, 0.5, 0.2976], ["In", "1c", 0.5, 0.5, 0], ["P", "1b", 0, 0, 0.5]], "relaxed_in": "r²SCAN", "starting_structure": "a calculated one from the Materials Project"}, "ground_state": {"method": "r²SCAN", "program": "our DFT code", "energy_above_hull_meV_per_atom": 0, "magnetic_order": "none"}, "notes_on_the_results": {"notes": ["Within 1.5 eV of the Fermi level the density of states, per eV and atom and averaged over about 0.1 eV, is highest (0.98) at the lower end of that range. Within 1.5 eV of the Fermi level it is lowest (0.17) at +0.05 eV."]}, "run_times": {"this_property": ["Our DFT code, r²SCAN single point with density of states (7 atoms, 405 k-points, 2,890-point k-mesh for the density of states): 18 s on 4 vCPUs (AMD EPYC)."]}}